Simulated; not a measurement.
{"material": "amorphous Fe₆₉Ni₂₁Zr₁₀", "nominal_atomic_percent": {"Fe": 69.0, "Ni": 21.0, "Zr": 10.0}, "how_its_cells_were_made": "The learned potential PET-OMat-S 1.0 cooled 4 melts of about 100 atoms (starting temperature 1700 to 1900 K) at 13 to 45 K/ps, with its pressure corrected to DFT's, to 45% of their starting temperature, and then to 300 K in a few ps. VASP, in r²SCAN at one k-point, with collinear spin from a ferromagnetic start, then relaxed each glass's atoms and volume at 0 K. So fast a quench leaves more disorder than a real glass has, and the composition may really crystallise or unmix.", "cell": "Number 3 of 3. One cell's values scatter about the glass's.", "atoms_in_the_cell": {"Fe": 69, "Ni": 21, "Zr": 10}, "structure": {"method": "A learned potential's quench, relaxed in r²SCAN by VASP.", "cubic_cell_side_angstrom": 10.87, "positions_angstrom": {"Fe": [[6.88, 3.97, 0.69], [4.07, 9.4, 10.86], [5.35, 10.36, 6.44], [6.82, 8.28, 5.39], [3.96, 0.13, 4.11], [8.33, 1.57, 3.86], [10.71, 2.21, 4.32], [9.17, 1.89, 6.16], [2.86, 7.91, 6.57], [4.16, 6.95, 0.21], [3.33, 1.25, 1.99], [5.97, 6.47, 3.71], [2.14, 2.53, 0.13], [3.52, 9.89, 8.41], [5.22, 4.25, 4.32], [3.0, 3.75, 2.24], [8.72, 8.38, 1.68], [5.16, 5.03, 10.07], [4.32, 7.74, 2.37], [9.76, 6.13, 9.13], [2.07, 8.19, 1.02], [3.53, 7.46, 8.88], [0.19, 7.0, 2.03], [3.19, 5.3, 8.12], [9.62, 3.38, 2.4], [10.06, 0.69, 2.45], [7.07, 5.5, 5.68], [4.68, 6.36, 5.94], [6.27, 2.73, 9.46], [8.31, 7.93, 10.06], [5.95, 1.02, 0.42], [7.51, 9.39, 7.88], [1.89, 9.56, 5.01], [9.24, 8.62, 6.09], [0.5, 7.66, 5.57], [10.05, 8.39, 8.35], [10.34, 10.57, 4.98], [5.94, 7.77, 9.54], [4.43, 8.55, 4.68], [0.64, 4.37, 0.91], [1.09, 9.66, 7.29], [7.52, 10.77, 2.11], [7.8, 10.76, 5.8], [1.24, 6.48, 10.39], [2.98, 0.35, 6.38], [2.45, 6.01, 1.81], [2.29, 2.97, 7.23], [1.46, 0.52, 3.63], [8.0, 6.98, 7.46], [1.04, 2.39, 2.24], [2.03, 7.56, 3.65], [6.58, 6.77, 1.05], [5.86, 5.96, 7.95], [4.92, 5.1, 1.88], [3.83, 0.89, 10.22], [6.87, 1.44, 7.34], [3.62, 3.08, 9.19], [0.18, 9.2, 2.89], [1.8, 1.08, 8.81], [8.18, 1.96, 1.16], [0.76, 1.18, 6.41], [6.67, 9.38, 0.31], [9.65, 10.7, 7.35], [10.16, 5.86, 6.58], [10.57, 1.97, 0.04], [3.44, 5.71, 4.04], [5.76, 10.58, 9.12], [10.56, 8.35, 0.01], [9.1, 4.12, 4.81]], "Ni": [[6.24, 10.51, 4.15], [10.28, 2.01, 8.36], [7.41, 4.47, 3.06], [2.82, 9.63, 2.68], [1.97, 5.44, 6.1], [10.74, 10.58, 9.43], [4.57, 3.01, 0.53], [8.6, 9.55, 3.83], [1.12, 6.9, 7.99], [6.59, 8.56, 2.84], [5.33, 8.29, 7.34], [7.1, 3.02, 5.35], [1.65, 8.84, 9.53], [5.16, 1.63, 5.44], [7.45, 5.6, 9.7], [4.45, 1.33, 7.88], [9.02, 3.6, 10.23], [5.06, 10.33, 2.0], [0.19, 3.6, 6.24], [9.41, 10.35, 0.6], [2.91, 4.8, 10.71]], "Zr": [[5.13, 3.71, 6.97], [2.78, 2.73, 4.68], [9.15, 5.71, 0.92], [8.28, 0.77, 9.58], [0.67, 4.93, 3.76], [0.72, 4.13, 8.94], [8.37, 3.98, 7.74], [8.92, 6.84, 4.0], [1.38, 10.78, 0.7], [5.75, 2.18, 2.84]]}}, "density": {"method": "The volume that VASP's r²SCAN gave after the learned potential's quench.", "known_error": "Against 31 measured amorphous metals it was 3% high on average, and its root-mean-square error in a change was 9%.", "g_per_cm3": 7.76}}